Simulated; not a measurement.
{"fragment": "Al(C2H5)2(acac)", "formula": "AlC9H17O2", "abbreviations": {"acac": "acetylacetonate, C5H7O2"}, "face": "Ni₂Al₃(10-11)", "about": "Part of a network of reactions for the thermal atomic layer deposition of Ni2Al3 on itself. The slab was cut from the crystal at rev-vdW-DF2's lattice (a = 4.023, c = 4.895 Å), and is 8.5 Å thick, with its lowest 56% of atoms held and Al outermost. In rev-vdW-DF2 it had the lowest surface energy of 27 endings of 9 low-index faces that aren't polar, each in its smallest cell, at chemical potentials midway between those of the film's equilibria with its two neighbouring solids. In rev-vdW-DF2's tests of this slab with Cl, CO and an adatom, a finer k-mesh than the energies' moved an energy of adsorption by up to 0.01 eV (0.9%), a wider cell (where the site was the same) by 0.01 eV (0.9%), and more held layers by 0.04 eV (2.9%), where the percentages are of those energies' mean size.", "method": "Plane-wave PAW DFT. rev-vdW-DF2 made the structures and vibrations, from starts that learned potentials proposed, and r²SCAN+rVV10, optB88-vdW and RPBE are single points on those structures. optB88-vdW is close kin to rev-vdW-DF2, so their agreement shows little, and RPBE has no dispersion, so it binds large fragments too weakly. A star marks what is adsorbed. Each fragment is alone in its cell on a clean face, where a film that grows is crowded and rough. Energies are electronic, with no zero-point energy unless they say so. The slab is Al96Ni48, with its lowest 80 atoms held, in a cell of 1.93 nm² by 27.5 Å, with a dipole correction. Its k-mesh is 2×2 shifted for structures and 3×3 for energies, which are extrapolated from a Gaussian smearing of 0.2 eV. Each energy had a search for lower electronic states. rev-vdW-DF2's also tested for a magnet, and the other methods have spin only where it found one. Free molecules and solids were relaxed in rev-vdW-DF2 too, in cells and meshes of their own, and each method has one cutoff for them and the slab. Atoms count as bonded within 1.22 times the sum of their covalent radii plus 0.1 Å, and hollows of different stacking aren't told apart. Wavenumbers are with the slab held still, so by the reduced mass the stretch of a bond to one of its atoms is too low, by up to about half where that atom is much the lighter.", "search": "The learned potential PET-MAD relaxed 112 starts, which were made by docking it at random sites. It then tried 96 changes to the lowest. Another learned potential relaxed 144 more starts. DFT relaxed 4 of the proposed structures.", "known_errors": ["Against 9 binding energies of H, O and small molecules on Ru, Rh and Ir, derived from measurements, the mean absolute error was 0.33 eV (29% of the mean size) in rev-vdW-DF2, 0.49 (43%) in r²SCAN+rVV10, 0.33 (29%) in optB88-vdW and 0.29 (25%) in RPBE. In rev-vdW-DF2, all of them were too strong. RPBE's error is mostly that of NH₃ and two alkanes, which it binds too weakly or not at all. In rev-vdW-DF2, 7 differences between them of over 0.2 eV (0.61 on average) were 25% off, and 100% had the right sign. So rev-vdW-DF2 missed our pass mark (0.2 eV and 25%, with differences under 50% off and 85% right in sign). Trends between faces are barely tested. No measured case had a halogen, a precursor or a large ligand, or was on Mo or a compound.", "In all 26 whole reactions that were checked against tabulated enthalpies (of metal halides, carbonyls and RuO₄), all four methods put the way from the gaseous precursor to the film too far uphill, by a mean 1.6 to 1.9 eV a molecule (47% to 57% of the mean size). Their spread doesn't show this error, and how it's shared among the steps is unknown.", "A random 75 early fragments were searched again, about three times as hard and from another seed. In rev-vdW-DF2 that found a state over 0.1 eV lower (3% of a mean formation energy) in 6 of them, by at most 0.8 eV. The larger ones among them had had about 50 to 65 starts on PET-MAD, where later ones have 112."], "first_starts_that_became_something_else_on_PET-MAD": {"Al(C2H5)(acac)* + C2H5*": 22}, "adsorption_energy_eV": {"reaction": "Al(C2H5)2(acac)(g) → Al(C2H5)2(acac)*", "rev-vdW-DF2": -2.77, "r²SCAN+rVV10": -2.98, "optB88-vdW": -2.92, "RPBE": -0.8, "range": "2.18 eV, 92% of their mean size (0.21 eV without RPBE)", "signs": "agree"}, "formation_energy_eV": {"reaction": "Al(solid) + 9 CH4(g) + 2 H2O(g) → Al(C2H5)2(acac)* + 11.5 H2(g)", "rev-vdW-DF2": 3.47, "r²SCAN+rVV10": 4.16, "optB88-vdW": 2.92, "RPBE": 6.92, "range": "4.00 eV, 92% of their mean size (1.24 eV without RPBE)", "signs": "agree"}, "desorption": {"about": "Whole, by detailed balance with an ideal gas, assuming that every collision sticks with no barrier, on 15 sites a nm². It may react sooner. The adsorbate's atoms vibrate harmonically on a rigid slab, with imaginary modes and those under 50 cm⁻¹ raised to that, which understates the entropy of what is loosely bound.", "°C": [200, 300, 400], "rev-vdW-DF2_zero_point_change_on_adsorbing_eV": -0.03, "free_energy_of_adsorption_at_10_Pa_eV": {"rev-vdW-DF2": [-1.21, -0.87, -0.55], "r²SCAN+rVV10": [-1.41, -1.08, -0.75], "optB88-vdW": [-1.35, -1.02, -0.69]}, "log10_rate_constant_per_s": {"rev-vdW-DF2": [-9.1, -3.9, -0.4], "r²SCAN+rVV10": [-11.3, -5.8, -1.9], "optB88-vdW": [-10.6, -5.3, -1.5], "range": [2.2, 1.9, 1.5]}, "unbound_at_this_structure_or_too_weakly_bound_for_a_rate_in": ["RPBE"]}, "in_rev-vdW-DF2": {"bonded": "C to 1 Al (×2); O to 1 Al (×2)", "bonds_to_the_slab_Å": {"C20–Al(s)": [2.55], "O21–Al(s)": [1.94], "C24–Al(s)": [2.14], "O29–Al(s)": [1.88]}, "own_bonds_Å": {"Al1–C2": 1.98, "C2–C5": 1.53, "Al1–C9": 1.98, "C9–C12": 1.54, "C16–C20": 1.5, "Al1–O21": 1.89, "C20–O21": 1.43, "C20–C22": 1.38, "C22–C24": 1.46, "C24–C25": 1.52, "Al1–O29": 1.88, "C24–O29": 1.49}, "bader_charge_e": -1.82, "bader_charges_e": {"Al1": 2.37, "C2": -0.64, "C5": 0.02, "C9": -0.64, "C12": 0.04, "C16": 0.04, "C20": 0.22, "O21": -1.41, "C22": -0.1, "C24": -0.09, "C25": 0.03, "O29": -1.41}, "work_function_eV": {"clean": 3.88, "with_it": 3.71}, "largest_move_of_a_slab_atom_Å": 0.31, "wavenumbers_cm-1": "41 45 57 65 80 85 110 125 143 161 171 190 194 204 219 220 233 238 261 271 303 327 366 380 414 469 497 539 548 566 587 618 631 700 729 809 831 860 902 919 926 938 977 988 990 1004 1007 1040 1133 1154 1182 1184 1197 1220 1266 1347 1347 1350 1358 1366 1400 1405 1413 1428 1434 1442 1442 1448 1460 1518 2788 2895 2899 2905 2908 2914 2919 2940 2947 2957 2967 2969 2970 2986 2995 3011 3061", "structure_Å": "Al1 0.00 0.00 3.08; C2 1.88 0.61 3.06; H3 1.89 1.47 3.77; H4 2.17 1.06 2.09; C5 2.94 -0.41 3.49; H6 3.96 0.03 3.54; H7 2.99 -1.27 2.80; H8 2.72 -0.82 4.49; C9 -0.70 -0.21 4.92; H10 -1.79 -0.34 4.95; H11 -0.29 -1.16 5.32; C12 -0.28 0.93 5.87; H13 -0.65 1.91 5.52; H14 -0.66 0.79 6.89; H15 0.81 1.02 5.94; C16 -3.11 1.99 3.02; H17 -2.94 2.96 2.53; H18 -2.71 2.07 4.05; H19 -4.19 1.79 3.07; C20 -2.38 0.89 2.29; O21 -1.01 1.19 2.02; C22 -2.76 -0.43 2.41; H23 -3.77 -0.60 2.79; C24 -2.02 -1.65 2.07; C25 -2.27 -2.83 2.99; H26 -1.88 -2.65 4.00; H27 -3.35 -3.04 3.06; H28 -1.77 -3.73 2.59; O29 -0.56 -1.41 1.97; Al(s) -3.37 0.66 -0.05; Al(s) -0.74 1.40 0.11; Al(s) -2.81 -2.01 0.11; Al(s) 0.01 -1.55 0.18"}, "run_times": ["a search for a fragment's poses with the learned potential PET-MAD (173 atoms): 1,423 s on 16 vCPUs (AMD EPYC).", "relaxations with a learned potential, and not DFT (173 atoms): 49 s on one shared H100.", "rev-vdW-DF2 relaxation of a slab, 5 runs (144 to 173 atoms): 128 to 837 s each on 16 vCPUs (Intel Xeon).", "rev-vdW-DF2 single point on a slab, with a search for lower electronic states, 2 runs (144 atoms): 99 to 707 s each on 16 vCPUs (AMD EPYC, Intel Xeon).", "r²SCAN+rVV10 single point on a slab, with a search for lower electronic states, 2 runs (144 to 173 atoms): 380 to 755 s each on 16 vCPUs (Intel Xeon).", "optB88-vdW single point on a slab, with a search for lower electronic states, 2 runs (144 to 173 atoms): 102 to 593 s each on 16 vCPUs (AMD EPYC, Intel Xeon).", "RPBE single point on a slab, with a search for lower electronic states, 2 runs (144 to 173 atoms): 76 to 109 s each on 16 vCPUs (AMD EPYC).", "a run of the DFT code that needed more memory (173 atoms): 340 s on 16 vCPUs (AMD EPYC).", "rev-vdW-DF2 single point on a slab, with a search for lower electronic states (173 atoms): 395 s on 32 vCPUs (Intel Xeon).", "rev-vdW-DF2 force constants of an adsorbate by finite differences in the DFT code, 5 runs (173 atoms): 1,386 to 3,188 s each on 16 vCPUs (AMD EPYC, Intel Xeon)."]}